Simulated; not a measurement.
{"material": "TiP on ZnO(0001)", "family": "contacts to zinc oxide and gallium oxide", "design": {"semiconductor": "ZnO", "face": "(0001)", "contact": "TiP"}, "name": "TiP on ZnO(0001)", "semiconductor": "ZnO", "semiconductor_face": "(0001)", "contact": "TiP", "contact_structure": "relaxed from COD 9008969", "contact_space_group": "P6_3/mmc", "spin": "none, so any magnetic order is left out", "terminating_element": null, "segregated_element": null, "method": "Periodic cells of alternating semiconductor and contact, each with two interfaces and its own orientation of the contact, which takes the strain. The learned potential PET-MAD chose each cell's endings and arrangement. Our DFT code then relaxed all but the semiconductor's middle in r²SCAN (PAW, 480 eV). A barrier joins r²SCAN's Fermi level to the bulk's HSE06 band edges through the electrostatic potential in that middle, with spin–orbit coupling in the valence edge. It is the named face's, and the interface energy is the mean of that face's and the opposite one's. The interface energy is against the bulk semiconductor and the strained contact, whose strain energy is the learned potential's, at the chemical potentials given, which are in the middle of any range that is left free, and against the pure element for any added atoms. That with no reservoir has each cell at the potentials that favour it least, of those that the two crystals allow. A relaxation has settled once its forces are under 0.12 eV/Å and the next step promises under 0.03 eV, or once they are under 0.35 eV/Å and two steps have gained under 0.03 eV.", "check_against_measurements": {"summary": "This method failed its comparison with measurements on such contacts. Against published electron barriers of 28 contacts on ZnO and β-Ga₂O₃, it was 0.57 eV off (root mean square), and 0.28 eV too low on average. The difference between two contacts was 0.75 eV off, which is worse than the 0.25 eV of predicting none, as it makes barriers vary with the metal far more than measured ones do. Compounds and interface energies are unchecked. That comparison came before the search was made to favour stoichiometric faces, and a rerun of most of its cases was still worse than predicting none. The calculated gaps of ZnO and β-Ga₂O₃ are only 2.50 and 4.19 eV, against a measured 3.35 (as quoted in Allen's thesis, University of Canterbury, 2008) and 4.88 (as quoted by Mock et al., Physical Review B 96, 245205, 2017), so hole barriers are probably too low. So these values are this method's, and aren't known to be a real contact's.", "properties": {}}, "notes": ["on this polar face the barrier is rough, as the potential's slope in the semiconductor's middle is followed in a straight line to the face", "every interface is clean and at 0 K; the search lets the outer 3 to 4 Å of each crystal mix, which for a reactive metal can take up most or all of the contact, as that may be only 11 Å thick", "the search is short and can miss the lowest arrangement, and the barriers have no image lowering or band bending", "the k-mesh is shifted to leave out the zone's centre, so states at a band's very edge aren't sampled; a negative barrier means that the Fermi level lies in the band, and its size is rough", "VASP supplied the band edges' small steps from the k-mesh to the true extrema, and the spin–orbit shift", "in choosing the cells, any more or less O than a stoichiometric face has was priced at whichever end of the semiconductor's range of chemical potentials favours it least", "the search could add or remove outer atoms, so the element that meets the contact needn't be the one that usually ends this face"], "caution": "Some of these results are doubtful; see the notes after them.", "electron_barrier_eV": -0.95, "hole_barrier_eV": 3.44, "hse06_band_gap_eV": 2.5, "interface_energy_J_per_m2": -1.49, "interface_energy_with_no_reservoir_J_per_m2": 1.77, "values_are": "means over the cells", "cells_without_a_result": 0, "barrier_standard_error_eV": 0.27, "barrier_standard_error_is": "from the 0.27 eV by which such a contact's cells usually scatter", "chemical_potentials_against_the_elements_eV": {"Zn": -1.64, "O": -1.64, "Ti": -1.32, "P": -1.32}, "cells": [{"contact_face": "(0001)", "contact_strains_percent": [6.9, 6.9], "area_angstrom2": 36.3, "formula": "O36P21Ti26Zn31", "electron_barrier_eV": -0.95, "hole_barrier_eV": 3.44, "interface_energy_J_per_m2": -1.49, "rough_electron_barrier_at_the_opposite_face_eV": -0.3, "depth_of_the_deepest_atom_whose_bonding_differs_from_the_bulks_angstrom": 5.4, "k_mesh": [6, 6, 1], "largest_force_eV_per_angstrom": 0.157, "relaxation_settled": true, "thickest_mixed_layer_angstrom": 1.5, "contact_atoms": 47, "contact_atoms_over_3.6_angstrom_from_the_semiconductors": 32, "structure_from_the_learned_potential": {"lattice_angstrom": [[6.478, 0.0, 0.0], [-3.239, 5.61, 0.0], [3.326, -0.105, 43.644]], "species": ["Ti", "Ti", "Ti", "P", "P", "P", "Ti", "Ti", "Ti", "O", "O", "O", "O", "Ti", "Zn", "Zn", "Zn", "O", "O", "O", "O", "Zn", "Zn", "Zn", "Zn", "O", "O", "O", "O", "Zn", "Zn", "Zn", "Zn", "O", "O", "O", "O", "Zn", "Zn", "Zn", "Zn", "O", "O", "O", "O", "Zn", "Zn", "Zn", "Zn", "O", "O", "O", "O", "Zn", "Zn", "Zn", "Zn", "O", "O", "O", "O", "Zn", "Zn", "Zn", "Zn", "Zn", "O", "Zn", "O", "Zn", "O", "O", "Zn", "O", "O", "O", "Ti", "O", "Ti", "Ti", "Ti", "P", "P", "P", "Ti", "Ti", "Ti", "P", "P", "P", "Ti", "Ti", "Ti", "P", "P", "P", "Ti", "Ti", "Ti", "P", "P", "P", "Ti", "Ti", "Ti", "P", "P", "P", "Ti", "Ti", "Ti", "P", "P", "P"], "cartesian_positions_angstrom": [[5.514, 0.55, -15.237], [2.25, 2.388, -15.181], [-0.987, 4.284, -15.178], [1.126, 4.175, -13.88], [4.356, 2.484, -13.869], [1.292, 0.546, -13.818], [3.142, 4.567, -12.705], [3.739, 0.482, -12.675], [-0.135, 2.151, -12.624], [5.545, 0.55, -11.663], [-0.574, 3.089, -10.888], [3.322, 3.906, -10.772], [3.244, 0.094, -10.745], [-1.417, 4.535, -10.213], [2.699, 2.01, -10.19], [1.78, 5.029, -10.056], [0.385, 1.637, -9.953], [-1.57, 4.646, -8.315], [3.225, 1.911, -8.247], [1.623, 4.695, -8.175], [-0.035, 1.832, -8.059], [3.266, 0.073, -7.523], [4.822, 2.763, -7.5], [1.611, 2.819, -7.491], [-3.212, 5.566, -7.465], [0.014, -0.018, -5.54], [4.85, 2.81, -5.56], [-0.004, 5.618, -5.584], [1.614, 2.811, -5.546], [1.611, 4.677, -4.888], [3.23, 1.874, -4.886], [-1.602, 4.668, -4.881], [-0.005, 1.866, -4.895], [1.619, 4.675, -2.929], [3.239, 1.87, -2.929], [-1.619, 4.675, -2.929], [0.0, 1.87, -2.929], [0.0, 0.0, -2.296], [4.858, 2.805, -2.296], [0.0, 5.61, -2.296], [1.619, 2.805, -2.296], [0.0, 0.0, -0.316], [4.858, 2.805, -0.316], [0.0, 5.61, -0.316], [1.619, 2.805, -0.316], [1.619, 4.675, 0.316], [3.239, 1.87, 0.316], [-1.619, 4.675, 0.316], [0.0, 1.87, 0.316], [1.619, 4.675, 2.296], [3.239, 1.87, 2.296], [-1.619, 4.675, 2.296], [0.0, 1.87, 2.296], [0.0, 0.0, 2.929], [4.858, 2.805, 2.929], [0.0, 5.61, 2.929], [1.619, 2.805, 2.929], [-0.026, -0.003, 4.912], [4.852, 2.792, 4.899], [0.008, 5.62, 4.966], [1.619, 2.82, 4.951], [1.606, 4.676, 5.604], [3.231, 1.88, 5.567], [-1.628, 4.672, 5.248], [0.01, 1.872, 5.741], [2.113, 3.113, 8.162], [3.502, 1.95, 7.582], [0.272, 0.309, 7.81], [1.765, 4.906, 7.661], [-1.116, 2.736, 7.782], [0.708, 2.032, 8.852], [-1.479, 4.618, 8.458], [3.414, 0.206, 8.482], [2.513, 0.798, 10.449], [5.011, 2.417, 10.41], [0.495, 4.039, 10.644], [0.485, 1.9, 10.651], [3.263, 5.552, 10.536], [-1.459, 4.468, 10.507], [2.116, 4.404, 11.517], [3.526, 1.961, 11.547], [1.354, 2.308, 13.006], [4.434, 4.109, 12.968], [4.514, 0.428, 13.134], [2.318, 0.406, 14.363], [-0.872, 2.326, 14.354], [2.338, 4.196, 14.415], [0.194, 0.451, 15.816], [3.432, 2.289, 15.806], [0.169, 4.17, 15.814], [-0.893, 2.302, 17.31], [2.345, 4.173, 17.298], [2.345, 0.432, 17.307], [1.267, 2.304, 18.601], [-1.976, 4.172, 18.601], [4.504, 0.432, 18.601], [0.186, 0.433, 19.893], [3.424, 2.302, 19.893], [0.185, 4.173, 19.893], [-0.894, 2.302, 21.385], [2.345, 4.172, 21.385], [2.345, 0.432, 21.385], [0.185, 0.434, 22.873], [3.425, 2.304, 22.873], [0.187, 4.174, 22.872], [1.264, 2.304, 24.171], [-1.974, 4.171, 24.17], [4.505, 0.434, 24.171], [-0.893, 2.304, 25.464], [2.346, 4.172, 25.463], [2.344, 0.431, 25.456], [0.191, 0.428, 26.957], [3.419, 2.301, 26.956], [0.183, 4.178, 26.954]]}, "structure_relaxed_in_r2scan": {"lattice_angstrom": [[6.478, 0.0, 0.0], [-3.239, 5.61, 0.0], [3.298, 0.004, 43.356]], "species": ["Ti", "Ti", "Ti", "P", "P", "P", "Ti", "Ti", "Ti", "O", "O", "O", "O", "Ti", "Zn", "Zn", "Zn", "O", "O", "O", "O", "Zn", "Zn", "Zn", "Zn", "O", "O", "O", "O", "Zn", "Zn", "Zn", "Zn", "O", "O", "O", "O", "Zn", "Zn", "Zn", "Zn", "O", "O", "O", "O", "Zn", "Zn", "Zn", "Zn", "O", "O", "O", "O", "Zn", "Zn", "Zn", "Zn", "O", "O", "O", "O", "Zn", "Zn", "Zn", "Zn", "Zn", "O", "Zn", "O", "Zn", "O", "O", "Zn", "O", "O", "O", "Ti", "O", "Ti", "Ti", "Ti", "P", "P", "P", "Ti", "Ti", "Ti", "P", "P", "P", "Ti", "Ti", "Ti", "P", "P", "P", "Ti", "Ti", "Ti", "P", "P", "P", "Ti", "Ti", "Ti", "P", "P", "P", "Ti", "Ti", "Ti", "P", "P", "P"], "cartesian_positions_angstrom": [[5.436, 0.463, -15.296], [2.22, 2.316, -15.182], [-1.012, 4.217, -15.192], [1.104, 4.099, -13.891], [4.33, 2.406, -13.934], [1.25, 0.487, -13.888], [3.161, 4.534, -12.681], [3.717, 0.424, -12.679], [-0.16, 2.113, -12.68], [5.531, 0.48, -11.731], [-0.559, 3.052, -10.939], [3.305, 3.825, -10.783], [3.265, 0.077, -10.743], [-1.414, 4.495, -10.28], [2.728, 1.956, -10.143], [1.796, 4.991, -10.075], [0.403, 1.666, -9.953], [-1.584, 4.641, -8.34], [3.242, 1.89, -8.193], [1.633, 4.692, -8.178], [-0.033, 1.853, -8.046], [3.255, 0.037, -7.533], [4.83, 2.788, -7.5], [1.621, 2.812, -7.503], [-3.195, 5.578, -7.492], [0.015, -0.016, -5.548], [4.851, 2.812, -5.545], [-0.004, 5.61, -5.58], [1.62, 2.811, -5.545], [1.617, 4.679, -4.897], [3.233, 1.87, -4.895], [-1.606, 4.672, -4.884], [-0.002, 1.868, -4.905], [1.619, 4.675, -2.929], [3.239, 1.87, -2.929], [-1.619, 4.675, -2.929], [0.0, 1.87, -2.929], [0.0, 0.0, -2.296], [4.858, 2.805, -2.296], [0.0, 5.61, -2.296], [1.619, 2.805, -2.296], [0.0, 0.0, -0.316], [4.858, 2.805, -0.316], [0.0, 5.61, -0.316], [1.619, 2.805, -0.316], [1.619, 4.675, 0.316], [3.239, 1.87, 0.316], [-1.619, 4.675, 0.316], [0.0, 1.87, 0.316], [1.619, 4.675, 2.296], [3.239, 1.87, 2.296], [-1.619, 4.675, 2.296], [0.0, 1.87, 2.296], [0.0, 0.0, 2.929], [4.858, 2.805, 2.929], [0.0, 5.61, 2.929], [1.619, 2.805, 2.929], [-0.002, -0.014, 4.955], [4.892, 2.785, 4.95], [-0.009, 5.607, 4.937], [1.63, 2.834, 4.903], [1.601, 4.67, 5.582], [3.223, 1.882, 5.499], [-1.619, 4.658, 5.364], [0.062, 1.868, 5.558], [1.736, 2.892, 8.371], [3.231, 1.91, 7.466], [-0.052, -0.016, 8.106], [1.546, 4.734, 7.574], [-1.553, 2.634, 8.014], [0.152, 1.834, 7.552], [-1.604, 4.586, 8.203], [3.222, 0.131, 8.205], [2.342, 0.778, 10.228], [4.952, 2.416, 10.054], [0.307, 4.036, 10.545], [0.498, 1.987, 10.524], [3.159, 5.609, 10.157], [-1.529, 4.489, 10.324], [2.06, 4.413, 11.215], [3.437, 2.007, 11.248], [1.333, 2.354, 12.787], [4.318, 4.091, 12.695], [4.414, 0.454, 12.807], [2.209, 0.358, 14.028], [-0.937, 2.332, 14.011], [2.246, 4.305, 14.116], [0.123, 0.489, 15.524], [3.358, 2.324, 15.499], [0.087, 4.196, 15.528], [-0.957, 2.332, 16.994], [2.274, 4.213, 16.993], [2.275, 0.463, 16.98], [1.2, 2.342, 18.293], [-2.041, 4.209, 18.291], [4.433, 0.471, 18.284], [0.112, 0.474, 19.574], [3.364, 2.342, 19.568], [0.126, 4.216, 19.574], [-0.959, 2.34, 21.071], [2.279, 4.211, 21.069], [2.279, 0.474, 21.068], [0.122, 0.46, 22.57], [3.368, 2.352, 22.56], [0.12, 4.216, 22.569], [1.197, 2.342, 23.854], [-2.035, 4.212, 23.856], [4.445, 0.469, 23.85], [-0.972, 2.34, 25.138], [2.288, 4.205, 25.145], [2.292, 0.466, 25.133], [0.123, 0.464, 26.641], [3.359, 2.338, 26.639], [0.12, 4.208, 26.64]]}}], "notes_on_the_results": {"notes": ["in cell 1 one or more of the contact's atoms have at least four O neighbours, as in their oxide, which the mixed layer's thickness can miss; the barrier is that of this reacted interface", "in cell 1 the two interfaces together hold much more O than the semiconductor's formula gives, as the search could add and remove atoms; a real contact with less O to draw on could have another barrier", "at electron barriers under 0.37 eV the Fermi level is inside r²SCAN's own conduction band, whose electrons may hold the barrier up", "a negative interface energy may mean that the two crystals gain by reacting, or may come from where a free chemical potential was put in its range. The barrier is that of the arrangements found, and another search could give a different one", "the search could add or remove atoms at the chemical potentials given, as if from a reservoir, and the interface energy includes what that gained; had the two crystals been their only source, with pure elements left over, the same cells would give 1.77 J/m², or less if those elements reacted in turn"]}, "run_times": ["structure search with the learned potential PET-MAD (114 atoms): 702 s on 16 vCPUs (Intel Xeon).", "r²SCAN relaxation in our DFT code (114 atoms): 166 s on 16 vCPUs (AMD EPYC).", "r²SCAN single point in our DFT code (114 atoms): 1,302 s on 16 vCPUs (AMD EPYC)."]}